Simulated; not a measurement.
{"material": "amorphous Sc₀.₇Ta₀.₃O₁.₈ on Si", "family": "amorphous insulators on silicon, germanium and other cubic channels", "design": {"channel": "Si", "host": "Sc", "guest": "Ta", "share": 0.3, "nitrogen": 0}, "what": "one cell of amorphous Sc₀.₇Ta₀.₃O₁.₈", "formula": "Sc25Ta11O65", "method": "Quenched from the melt with the learned potential PET-MAD, which also gave the vibrations, and relaxed with its cell in r²SCAN (our DFT code). The gap with vibrations is from one snapshot, so its difference from the gap at rest is noisy. A gap is at Γ. It passes over one filled level for every 20 anions, and up to as many empty ones that are spread over fewer than ten atoms. Our DFT code is version 0.2.0, and VASP is version 6.6.1, in our patched build r10. PET-MAD gives forces in two ways, as the gradient of its energy and by a quicker direct prediction, which needn't agree with it. This cell was quenched with the gradient, and the glasses in the method's own check against measurements with the direct forces. The optical permittivity is from r²SCAN in VASP.", "check_against_measurements": {"summary": "This method failed its check, against internal photoemission from one group on 12 channels and photoemission from seven groups on silicon. Between channels, a change in the insulator's conduction edge over the channel's valence edge was 0.68 eV off (root mean square), where 0.5 was allowed and predicting no change gives 0.70. A change of insulator was 0.69 eV off for electrons, against 0.64, and 0.87 for holes, against 0.92. Without silica, both were about twice as far off as predicting no change. Against internal photoemission, the conduction edges of insulators other than silica lay 0.5 eV too low on silicon, on average, and 0.5 eV too high on germanium. Barriers for holes were 0.7 eV too high on average, and Al₂O₃'s and HfO₂'s on silicon 0.9 to 2.3 eV too high. Nine of the alloy channels weren't compared, SiGe among them. The channel's gap, which the barrier for electrons subtracts, is unchecked, as are the density, the permittivity and the bonds.", "properties": {}}, "caveats": ["By our own rule, a cell is partly crystallised if its cations' strongest Bragg peak is over half a perfect crystal's. Glassy ones have 0.15 to 0.4 of it, and some lie between.", "The hybrid's gaps of these glasses can miss those of real films by about 2 eV either way. Silica's is 9.9 eV against a measured 8.9 (Afanas'ev and Stesmans, 2000)."], "quench_ps": 13.8, "partly_crystallised": false, "density_g_cm3": 5.058, "optical_permittivity_zz": 4.003, "gap_ev": {"r2scan": 4.271, "hse06": 5.373, "dielectric_dependent_pbe0": 6.142, "dielectric_dependent_pbe0_with_vibrations": 5.631}, "cations": {"Sc": {"anions_around": 5.68, "median_bond_angstrom": 2.106}, "Ta": {"anions_around": 5.818, "median_bond_angstrom": 1.957}}, "largest_force_left_ev_angstrom": 0.03, "structure_from_learned_potential": {"lattice_angstrom": [[11.089, 0.0, 0.0], [0.0, 11.089, 0.0], [0.0, 0.0, 11.089]], "sites_fractional": [["O", 0.8917, 0.8618, 0.0394], ["O", 0.2454, 0.8365, 0.7033], ["O", 0.2897, 0.4322, 0.5052], ["O", 0.8188, 0.1307, 0.1052], ["Sc", 0.8169, 0.8193, 0.1991], ["Ta", 0.226, 0.8883, 0.1254], ["O", 0.625, 0.1012, 0.4723], ["Sc", 0.2986, 0.5821, 0.1379], ["O", 0.9931, 0.4933, 0.3724], ["O", 0.064, 0.2861, 0.3957], ["Sc", 0.9391, 0.0419, 0.0104], ["O", 0.042, 0.7537, 0.4813], ["Ta", 0.5529, 0.0716, 0.6466], ["O", 0.4833, 0.0833, 0.801], ["O", 0.6695, 0.7301, 0.1466], ["Sc", 0.177, 0.4255, 0.3508], ["Sc", 0.8733, 0.0179, 0.6564], ["Sc", 0.0308, 0.5791, 0.8564], ["O", 0.2438, 0.2365, 0.8154], ["Sc", 0.5227, 0.8235, 0.2475], ["O", 0.1216, 0.8267, 0.2459], ["Ta", 0.9528, 0.5235, 0.1826], ["Ta", 0.0549, 0.2901, 0.7959], ["Sc", 0.2132, 0.1001, 0.9375], ["O", 0.617, 0.574, 0.9363], ["O", 0.4235, 0.009, 0.5215], ["O", 0.889, 0.1373, 0.4612], ["O", 0.77, 0.9347, 0.5214], ["O", 0.4882, 0.23, 0.5909], ["O", 0.812, 0.3822, 0.5322], ["Ta", 0.3125, 0.0519, 0.4002], ["O", 0.8707, 0.8284, 0.6903], ["O", 0.1209, 0.505, 0.1718], ["Sc", 0.9508, 0.6018, 0.5046], ["O", 0.5571, 0.3426, 0.2252], ["O", 0.4259, 0.1603, 0.3148], ["O", 0.9019, 0.6704, 0.2423], ["O", 0.5605, 0.8962, 0.6486], ["O", 0.9209, 0.5387, 0.017], ["O", 0.3738, 0.423, 0.0519], ["Ta", 0.4097, 0.28, 0.1578], ["Sc", 0.3895, 0.8264, 0.5644], ["Sc", 0.792, 0.2938, 0.6873], ["Sc", 0.2291, 0.5377, 0.6525], ["O", 0.2502, 0.8882, 0.4486], ["O", 0.6747, 0.4309, 0.7363], ["O", 0.6792, 0.9309, 0.278], ["Ta", 0.7606, 0.0399, 0.3869], ["O", 0.0433, 0.1606, 0.9134], ["Sc", 0.3241, 0.2937, 0.6305], ["Ta", 0.8642, 0.8097, 0.8702], ["O", 0.8893, 0.9868, 0.8434], ["O", 0.0561, 0.6064, 0.6608], ["O", 0.9123, 0.9353, 0.322], ["O", 0.3029, 0.94, 0.9584], ["O", 0.3446, 0.6513, 0.5851], ["O", 0.7149, 0.1234, 0.6915], ["O", 0.9614, 0.1883, 0.6794], ["Sc", 0.2685, 0.7669, 0.867], ["Sc", 0.2834, 0.4081, 0.8952], ["O", 0.2779, 0.3195, 0.2465], ["O", 0.3412, 0.1657, 0.0432], ["O", 0.8481, 0.3843, 0.2104], ["Sc", 0.5167, 0.5614, 0.7825], ["O", 0.782, 0.6483, 0.5112], ["O", 0.7307, 0.3465, 0.9982], ["O", 0.3039, 0.5668, 0.3087], ["O", 0.1371, 0.3591, 0.6608], ["Sc", 0.0695, 0.1599, 0.5145], ["Ta", 0.5693, 0.7325, 0.0019], ["O", 0.2535, 0.1621, 0.5223], ["O", 0.3816, 0.4376, 0.7447], ["O", 0.0502, 0.7702, 0.852], ["O", 0.1142, 0.0085, 0.0763], ["O", 0.2246, 0.5854, 0.8399], ["Ta", 0.0687, 0.8985, 0.3928], ["O", 0.1386, 0.0583, 0.3548], ["O", 0.3509, 0.9382, 0.2328], ["Sc", 0.8893, 0.3162, 0.38], ["O", 0.5663, 0.1719, 0.0801], ["Sc", 0.073, 0.8055, 0.6636], ["O", 0.0378, 0.9717, 0.5668], ["O", 0.4474, 0.6918, 0.1296], ["O", 0.9076, 0.3861, 0.799], ["O", 0.8555, 0.6388, 0.8266], ["O", 0.4433, 0.712, 0.8732], ["Sc", 0.5587, 0.2629, 0.4054], ["Sc", 0.6785, 0.5085, 0.5632], ["Ta", 0.7094, 0.2566, 0.134], ["Sc", 0.7726, 0.4877, 0.8965], ["O", 0.6949, 0.8053, 0.8908], ["Sc", 0.7039, 0.7843, 0.6089], ["O", 0.2231, 0.7345, 0.052], ["O", 0.5533, 0.4447, 0.4557], ["O", 0.5883, 0.6438, 0.6468], ["O", 0.5345, 0.8985, 0.0505], ["O", 0.4844, 0.7534, 0.4088], ["Sc", 0.4205, 0.5736, 0.4407], ["O", 0.7286, 0.2134, 0.3154], ["Sc", 0.4795, 0.0465, 0.9775], ["O", 0.1047, 0.4084, 0.9134]]}, "structure_after_r2scan": {"lattice_angstrom": [[11.068, -0.142, 0.07], [-0.142, 11.164, -0.06], [0.07, -0.06, 11.04]], "sites_fractional": [["O", 0.8903, 0.8606, 0.0398], ["O", 0.2463, 0.838, 0.7025], ["O", 0.2917, 0.4317, 0.5047], ["O", 0.8186, 0.1317, 0.1026], ["Sc", 0.818, 0.816, 0.2018], ["Ta", 0.2255, 0.8893, 0.1223], ["O", 0.6261, 0.1007, 0.4742], ["Sc", 0.299, 0.5842, 0.1378], ["O", 0.9944, 0.491, 0.3722], ["O", 0.0651, 0.2868, 0.397], ["Sc", 0.9405, 0.0409, 0.0117], ["O", 0.0405, 0.756, 0.4806], ["Ta", 0.5506, 0.0708, 0.647], ["O", 0.4794, 0.083, 0.8022], ["O", 0.6683, 0.7308, 0.1466], ["Sc", 0.1798, 0.4248, 0.3496], ["Sc", 0.872, 0.0172, 0.6595], ["Sc", 0.0305, 0.5793, 0.8561], ["O", 0.243, 0.2406, 0.8157], ["Sc", 0.5216, 0.826, 0.2463], ["O", 0.1177, 0.8291, 0.2435], ["Ta", 0.9543, 0.5234, 0.1843], ["Ta", 0.0531, 0.2904, 0.7988], ["Sc", 0.2153, 0.0989, 0.9329], ["O", 0.6185, 0.5744, 0.9397], ["O", 0.4198, 0.011, 0.5243], ["O", 0.8898, 0.1386, 0.4601], ["O", 0.7684, 0.9346, 0.5221], ["O", 0.4904, 0.23, 0.5934], ["O", 0.8096, 0.3796, 0.5327], ["Ta", 0.3121, 0.0545, 0.4019], ["O", 0.8697, 0.8267, 0.6895], ["O", 0.123, 0.5059, 0.1713], ["Sc", 0.9511, 0.6028, 0.5027], ["O", 0.5601, 0.343, 0.2247], ["O", 0.4272, 0.1612, 0.3163], ["O", 0.9001, 0.6674, 0.2457], ["O", 0.5566, 0.8957, 0.6459], ["O", 0.9222, 0.5388, 0.0188], ["O", 0.374, 0.4228, 0.0528], ["Ta", 0.4109, 0.2816, 0.1564], ["Sc", 0.3864, 0.8278, 0.5599], ["Sc", 0.7893, 0.2939, 0.6892], ["Sc", 0.2274, 0.5369, 0.6512], ["O", 0.2475, 0.8902, 0.4452], ["O", 0.6742, 0.4325, 0.7381], ["O", 0.6805, 0.9304, 0.2771], ["Ta", 0.7609, 0.0397, 0.3881], ["O", 0.0454, 0.1607, 0.9144], ["Sc", 0.327, 0.2968, 0.6308], ["Ta", 0.8657, 0.8079, 0.8696], ["O", 0.8933, 0.9846, 0.8439], ["O", 0.0557, 0.6067, 0.6585], ["O", 0.9124, 0.9359, 0.3226], ["O", 0.3051, 0.9403, 0.9564], ["O", 0.3389, 0.6538, 0.58], ["O", 0.7138, 0.122, 0.6943], ["O", 0.9584, 0.1884, 0.6815], ["Sc", 0.2712, 0.766, 0.8649], ["Sc", 0.2811, 0.4098, 0.896], ["O", 0.2784, 0.315, 0.2476], ["O", 0.3412, 0.1666, 0.0413], ["O", 0.8493, 0.3835, 0.2101], ["Sc", 0.5209, 0.5585, 0.7846], ["O", 0.7827, 0.648, 0.513], ["O", 0.7304, 0.3444, 0.9976], ["O", 0.3086, 0.5643, 0.3083], ["O", 0.1378, 0.3585, 0.6628], ["Sc", 0.0694, 0.1627, 0.5161], ["Ta", 0.5704, 0.7334, 0.0012], ["O", 0.2532, 0.1632, 0.5254], ["O", 0.3809, 0.4415, 0.7447], ["O", 0.051, 0.7705, 0.8507], ["O", 0.1156, 0.0075, 0.072], ["O", 0.2224, 0.586, 0.8383], ["Ta", 0.0678, 0.9005, 0.3927], ["O", 0.1392, 0.0606, 0.3563], ["O", 0.3505, 0.9397, 0.2296], ["Sc", 0.8905, 0.3151, 0.3802], ["O", 0.5649, 0.1703, 0.0818], ["Sc", 0.0734, 0.8063, 0.6624], ["O", 0.0366, 0.9738, 0.568], ["O", 0.4459, 0.6956, 0.1299], ["O", 0.9066, 0.3857, 0.8], ["O", 0.8565, 0.6375, 0.8283], ["O", 0.4441, 0.7073, 0.8749], ["Sc", 0.562, 0.262, 0.4066], ["Sc", 0.6793, 0.5062, 0.5635], ["Ta", 0.7101, 0.2551, 0.1338], ["Sc", 0.7716, 0.4875, 0.8996], ["O", 0.6951, 0.8026, 0.8849], ["Sc", 0.7012, 0.7833, 0.6088], ["O", 0.2234, 0.7351, 0.0505], ["O", 0.5531, 0.4425, 0.4563], ["O", 0.5844, 0.6406, 0.6431], ["O", 0.5389, 0.8989, 0.0478], ["O", 0.4851, 0.7544, 0.408], ["Sc", 0.4241, 0.5733, 0.4417], ["O", 0.729, 0.2114, 0.3149], ["Sc", 0.4781, 0.044, 0.9788], ["O", 0.1021, 0.4103, 0.9155]]}, "run_times": ["r²SCAN and HSE06 on the channel's crystal in our DFT code (8 atoms): 26 s on 16 vCPUs (Intel Xeon).", "melt and quench of the insulator on the channel with PET-MAD, 10 runs (216 atoms): 497 to 1,253 s each on 16 vCPUs (AMD EPYC, Intel Xeon).", "r²SCAN relaxation of the stack in our DFT code, 10 runs (216 atoms): 117 to 337 s each on 16 vCPUs (AMD EPYC, Intel Xeon).", "melt, quench and vibrations of the glass with PET-MAD, on its energy's gradient, 6 runs (101 atoms): 2,074 to 4,147 s each on 4 vCPUs (AMD EPYC, Intel Xeon).", "r²SCAN relaxation of the glass in our DFT code, 6 runs (101 atoms): 94 to 282 s each on 16 vCPUs (AMD EPYC, Intel Xeon).", "levels of the glass in our DFT code, once with HSE06 and twice with dielectric-dependent PBE0, 6 runs (101 atoms): 212 to 426 s each on 16 vCPUs (AMD EPYC, Intel Xeon)."]}